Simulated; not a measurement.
{"about": "The threshold displacement energy is the least kinetic energy that one atom of a crystal has to be given for a defect to be left behind. It decides which ions and electrons damage the crystal in plasma etching, ion implantation and electron microscopy, and it depends strongly on the direction of the kick.", "case": "O, bonded to 3 Hf, in HfO2 (monoclinic baddeleyite structure), kicked in one direction (random direction 5, along [−1 −0.35 0.36], 68° from pointing at a bonded neighbour)", "series": ["Displacing O, bonded to 3 Hf, in HfO2 (monoclinic baddeleyite structure), as the kick's direction (indexed in axes of about 5.1, 5.2 and 5.3 Å, with β = 99°) changes", "Displacing an atom X, bonded to 3 A, in crystals AX2 of the monoclinic baddeleyite structure, with the kick's direction fixed (random direction 5, along [−1 −0.35 0.36], 68° from pointing at a bonded neighbour), as the crystal changes"], "method": "Born–Oppenheimer molecular dynamics in r²SCAN, in VASP (plane waves to 400 eV, the PAW files Hf_pv, O_GW_new, the Γ point alone, no spin, and Gaussian smearing of 0.1 eV), in a cell of 192 atoms at the lattice constants of r²SCAN. One atom of the relaxed crystal is given the kick, and our own velocity Verlet integrator moves the atoms on VASP's forces. Friction on the half of the atoms that lie farthest from the kick stands in for the rest of the crystal. A trajectory ends once every atom is back on a site of its own element, though not necessarily its first one, or once the damage has stopped changing. What is left is then relaxed, and counts as damage if an atom is still out of place and the cell lies over 0.5 eV above the perfect one. The kick is raised in strides of 20%, or more while no atom gets far, and the first stride that leaves damage is halved. Where an atom first went over 1.8 bonds and came back, at under two thirds of the threshold, the kicks 9.5% on either side are tried too.", "limits": "The nuclei are classical and start at rest, with no thermal or zero-point motion, which would blur the threshold. The electrons stay in their lowest state without spin, so excited states and doping play no part. The cell as a whole is neutral, though a vacancy and an interstitial in it can take opposite charges. Damage counts as lasting if it's still there at the end, however small the barrier to its healing, so much of it may not survive at room temperature. A stronger kick doesn't always leave more damage, and a narrow window of damage can be missed between the kicks that were tried, or below them.", "tests_of_the_method": "The cell's size, the friction and the rules for ending a trajectory were tested without DFT, on 180 thresholds in eight classical models of Si, diamond, SiC, GaN, CdTe, quartz and MgO, against longer runs in cells of about 4,000 atoms with no friction, and with the damage relaxed in both. Of the thresholds for any damage, 60% were the same and 86% within 20%, but 8% differed by over a factor of 1.5, and those for a vacancy and an interstitial did about as well. In the same models a search in steps of 9.5% found a lower window of damage in a tenth of the cases, a median 30% lower. The PAW files' errors at short range are from two free atoms' energy in r²SCAN, in VASP at 400 eV, less that with all electrons, in PySCF. Of 24 relaxed vacancy–interstitial pairs that were drawn at random (in Al2O3, AlN, GaAs, Ge, MgO, Si3N4, SiC, SiGe, SiO2), and run for 0.5 ps at about 250 K, 24 lasted. ", "lab_check": "In oxides this method missed its check against measurements. It sets r²SCAN's least threshold for a vacancy and an interstitial, over 10 to 16 directions, against one study's least threshold for each atom, as measured by irradiation with electrons: Al in Al2O3, 16.4 against 18 eV (−9%, Radiation Effects 74, 181 (1983)); O in Al2O3, 21.6 against 76 eV (−72%, Radiation Effects 74, 181 (1983)); O in MgO, 19.7 against 49 eV (−60%, J. Chem. Phys. 90, 807 (1989)). Other measurements for O in Al2O3 run from 40 to 90 eV. The median error is 60%, against a pass mark of 25%. Of the 3 pairs whose measured values differ by a factor of 1.5 or more, 3 are in the right order, against a mark of 80%, and the error in their log ratios is 81% of those ratios' size, against a mark of 50%. That is 3 of the 6 atoms that were planned, and the rest were left out for their cost and their little use in chips. Our damage may be among any element and has to last only a picosecond or less, whereas a measurement is put down to one element, and sees only defects that last far longer. The cause of the miss isn't known. These lowest pairs were each run for 0.5 ps at about 280 K and at 890 K. That of O in Al2O3 healed in one of its two runs, but the next lowest, at 23.7 eV, lasted, as did the other two.", "crystal_in_r²SCAN": {"name": "HfO2 (monoclinic baddeleyite structure)", "axes_in_which_directions_are_indexed_Å": {"a": [5.091, 0.0, -0.01], "b": [0.0, 5.159, 0.0], "c": [-0.857, 0.0, 5.198]}, "volume_per_atom_Å³": 11.37, "masses_Da": {"Hf": 178.49, "O": 16.0}, "shortest_distance_between_the_supercell's_images_Å": 13.4, "the_struck_atom's_bonds_Å": {"Hf": [2.03, 2.04, 2.13]}, "the_struck_atom's_Bader_charge": -1.28, "mean_Bader_charges": {"Hf": 2.63, "O": -1.32}}, "direction": {"name": "random direction 5, along [−1 −0.35 0.36], 68° from pointing at a bonded neighbour", "unit_vector": [-0.9, -0.303, 0.314], "atoms_near_its_line": [{"element": "Hf", "ahead_Å": 0.81, "aside_Å": 1.86}, {"element": "O", "ahead_Å": 1.64, "aside_Å": 1.92}, {"element": "O", "ahead_Å": 2.87, "aside_Å": 1.49}, {"element": "O", "ahead_Å": 3.24, "aside_Å": 1.58}, {"element": "Hf", "ahead_Å": 3.45, "aside_Å": 0.85}]}, "threshold_displacement_energy_in_r²SCAN": {"for_any_lasting_damage": {"eV": 34.2, "between_eV": [32.6, 35.7]}, "for_a_vacancy_and_an_interstitial": {"eV": 34.2, "between_eV": [32.6, 35.7]}, "about": "Each is the middle of the two kicks that it lies between. The second needs an empty site: one that is left over when as many sites as possible are each given an atom of their own, within 0.8 of their shortest bond, or 0.65 for an atom of another element that has a nearer site. The second is usually sought up to three times the first, or 153 eV. The first also counts switched bonds and swapped atoms, if they cost over 0.5 eV. Either counts damage among any of the crystal's elements, and not only the struck one."}, "kicks_tried_in_r²SCAN": [{"kick_eV": 11.9, "outcome": "no damage: the crystal healed", "farthest_move_of_the_struck_atom_Å": 2.04, "most_kinetic_energy_of_another_atom_eV": 0.7, "fs": 90, "steps": 46, "drift_in_energy_as_percent_of_the_kick": 2.2}, {"kick_eV": 14.3, "outcome": "no damage: the crystal healed", "farthest_move_of_the_struck_atom_Å": 2.16, "most_kinetic_energy_of_another_atom_eV": 1.1, "fs": 88, "steps": 49, "drift_in_energy_as_percent_of_the_kick": 1.3}, {"kick_eV": 17.2, "outcome": "no damage: the crystal healed", "farthest_move_of_the_struck_atom_Å": 2.28, "most_kinetic_energy_of_another_atom_eV": 1.5, "fs": 84, "steps": 52, "drift_in_energy_as_percent_of_the_kick": 1.0}, {"kick_eV": 20.6, "outcome": "no damage: the crystal healed", "farthest_move_of_the_struck_atom_Å": 2.4, "most_kinetic_energy_of_another_atom_eV": 2.0, "fs": 80, "steps": 59, "drift_in_energy_as_percent_of_the_kick": 0.7}, {"kick_eV": 24.8, "outcome": "no damage: the crystal healed", "farthest_move_of_the_struck_atom_Å": 2.57, "most_kinetic_energy_of_another_atom_eV": 2.4, "fs": 94, "steps": 71, "drift_in_energy_as_percent_of_the_kick": 0.7}, {"kick_eV": 29.7, "outcome": "no damage: the crystal healed", "farthest_move_of_the_struck_atom_Å": 2.82, "most_kinetic_energy_of_another_atom_eV": 3.4, "fs": 133, "steps": 83, "drift_in_energy_as_percent_of_the_kick": 0.4}, {"kick_eV": 32.6, "outcome": "no damage: the crystal healed", "farthest_move_of_the_struck_atom_Å": 2.98, "most_kinetic_energy_of_another_atom_eV": 3.8, "fs": 212, "steps": 107, "drift_in_energy_as_percent_of_the_kick": -0.2}, {"kick_eV": 35.7, "outcome": "damage (empty sites: 1 O; atoms between sites or sharing one: 1 O)", "farthest_move_of_the_struck_atom_Å": 4.21, "most_kinetic_energy_of_another_atom_eV": 5.2, "stored_energy_eV": 5.06, "fs": 541, "steps": 196, "drift_in_energy_as_percent_of_the_kick": 0.6}], "course_of_the_weakest_damaging_kick_in_r²SCAN": {"kick_eV": 35.7, "columns": ["fs", "the struck atom's distance from its site, Å", "its kinetic energy, eV", "the cell's potential energy, eV"], "rows": [[2.71, 0.56, 34.3, 1.42], [3.8, 0.78, 33.22, 2.5], [5.46, 1.11, 31.37, 4.28], [8.33, 1.65, 27.61, 7.66], [12.68, 2.35, 14.3, 19.66], [18.58, 2.78, 13.79, 15.4], [27.79, 3.18, 5.35, 21.58], [41.91, 3.34, 1.27, 20.83], [62.29, 3.4, 0.7, 23.47], [93.77, 4.2, 0.45, 20.92], [139.63, 3.67, 0.58, 19.41], [211.29, 3.53, 0.48, 17.45], [312.26, 3.52, 0.05, 15.11], [469.75, 3.51, 0.03, 12.47]], "highest_potential_energy": {"eV": 24.52, "as_percent_of_the_kick": 69, "fs": 25.6, "the_struck_atom's_distance_from_its_site_Å": 3.11}, "most_kinetic_energy_of_another_atom": {"element": "O", "eV": 5.22, "fs": 35.2}, "closest_approaches_Å": {"Hf–Hf": 2.88, "Hf–O": 1.4, "O–O": 1.23}, "error_of_the_PAW_files_for_two_free_atoms_that_close_as_percent_of_the_kick": {"Hf–O": 1.1, "O–O": 0.3}}, "what_it_leaves_in_r²SCAN": {"kick_eV": 35.7, "the_struck_atom_ends": "on another site of its own element, 3.6 Å from its start", "empty_sites": [{"element": "O", "from_the_struck_atom's_site_Å": 0.0}], "atoms_out_of_place": 1, "those_atoms": [{"atom": "another O (number 115)", "moved_Å": 2.97, "nearest_site": "O", "from_that_site_Å": 1.46, "from_the_nearest_empty_site_or_its_periodic_image_Å": 5.51, "neighbours_Å": [["Hf", 2.04], ["Hf", 2.09], ["Hf", 2.16]]}], "atoms_that_took_a_like_atom's_site": 1, "stored_energy_eV": 5.06, "stored_as_percent_of_the_kick": 14}, "energies_by_method": {"about": "Single points in VASP, without spin, on the r²SCAN structures from the kick of 35.7 eV, each less the perfect cell's energy in the same method. They show how far the methods agree on the energies behind the threshold, and aren't thresholds themselves.", "potential_energy_of_its_highest_frame": {"r²SCAN": {"eV": 24.52}, "PBEsol": {"eV": 23.5, "percent_over_r²SCAN": -4.2}, "RPBE": {"eV": 24.34, "percent_over_r²SCAN": -0.7}, "HSE06": {"eV": 24.42, "percent_over_r²SCAN": -0.4}, "with_other_settings": {"r²SCAN on four k-points": {"eV": 24.52, "percent_over_r²SCAN": 0.0}, "r²SCAN at 900 eV, with the PAW files Hf_sv_GW, O_h_GW": {"eV": 25.23, "percent_over_r²SCAN": 2.9}}, "the_methods_agree_on_its_sign": true}, "energy_stored_in_the_relaxed_damage": {"r²SCAN": {"eV": 5.06}, "PBEsol": {"eV": 4.85, "percent_over_r²SCAN": -4.2}, "RPBE": {"eV": 4.93, "percent_over_r²SCAN": -2.5}, "HSE06": {"eV": 5.21, "percent_over_r²SCAN": 2.9}, "with_other_settings": {"r²SCAN on four k-points": {"eV": 5.06, "percent_over_r²SCAN": 0.0}, "r²SCAN at 900 eV, with the PAW files Hf_sv_GW, O_h_GW": {"eV": 5.2, "percent_over_r²SCAN": 2.7}}, "the_methods_agree_on_its_sign": true}, "spin": "In r²SCAN, a start from parallel moments on the atoms around the damage finds no lower state with spin."}, "projectiles_from_r²SCAN's_threshold_for_any_damage": {"about": "The least energy with which each could hand a free atom of this element 34.2 eV, in one head-on collision. These aren't a real ion's thresholds: it loses energy on its way in and pushes on several atoms at once, but in a compound can hand on more by way of another element's atom.", "ions_eV": {"H": 153.0, "He": 53.4, "B": 35.5, "F": 34.5, "Ar": 41.9, "As": 59.0, "Xe": 88.3}, "electron_keV": 207.0}, "structures": {"about": "Lengths are in Å, positions are Cartesian, and atoms are counted from 0.", "primitive_cell": {"symbols": ["Hf", "Hf", "Hf", "Hf", "O", "O", "O", "O", "O", "O", "O", "O"], "cell": [[5.0915, 0.0, -0.0104], [0.0, 5.1587, 0.0], [-0.8572, 0.0, 5.1976]], "positions": [[0.4599, 0.216, 4.1151], [3.7744, 4.9427, 1.0721], [3.3457, 2.7954, 3.6709], [0.8885, 2.3634, 1.5163], [0.2476, 3.8289, 0.1092], [3.9866, 1.3299, 5.078], [4.4152, 1.2495, 2.4792], [-0.181, 3.9092, 2.708], [2.0543, 0.856, 0.8077], [2.1799, 4.3027, 4.3795], [2.6085, 3.4354, 1.7807], [1.6257, 1.7234, 3.4065]]}, "struck_atom_of_the_primitive_cell": 8, "supercell_in_primitive_vectors": [[2, 0, 2], [1, -1, -2], [2, 2, 0]], "struck_atom_of_the_supercell": {"number": 8, "starts_at": [2.055, 0.856, 0.809]}, "supercell_after_the_kick_of_35.7_eV": {"symbols": ["Hf", "Hf", "Hf", "Hf", "O", "O", "O", "O", "O", "O", "O", "O", "Hf", "Hf", "Hf", "Hf", "O", "O", "O", "O", "O", "O", "O", "O", "Hf", "Hf", "Hf", "Hf", "O", "O", "O", "O", "O", "O", "O", "O", "Hf", "Hf", "Hf", "Hf", "O", "O", "O", "O", "O", "O", "O", "O", "Hf", "Hf", "Hf", "Hf", "O", "O", "O", "O", "O", "O", "O", "O", "Hf", "Hf", "Hf", "Hf", "O", "O", "O", "O", "O", "O", "O", "O", "Hf", "Hf", "Hf", "Hf", "O", "O", "O", "O", "O", "O", "O", "O", "Hf", "Hf", "Hf", "Hf", "O", "O", "O", "O", "O", "O", "O", "O", "Hf", "Hf", "Hf", "Hf", "O", "O", "O", "O", "O", "O", "O", "O", "Hf", "Hf", "Hf", "Hf", "O", "O", "O", "O", "O", "O", "O", "O", "Hf", "Hf", "Hf", "Hf", "O", "O", "O", "O", "O", "O", "O", "O", "Hf", "Hf", "Hf", "Hf", "O", "O", "O", "O", "O", "O", "O", "O", "Hf", "Hf", "Hf", "Hf", "O", "O", "O", "O", "O", "O", "O", "O", "Hf", "Hf", "Hf", "Hf", "O", "O", "O", "O", "O", "O", "O", "O", "Hf", "Hf", "Hf", "Hf", "O", "O", "O", "O", "O", "O", "O", "O", "Hf", "Hf", "Hf", "Hf", "O", "O", "O", "O", "O", "O", "O", "O"], "cell": [[8.4685, 0.0, 10.3744], [6.806, -5.1587, -10.4056], [10.183, 10.3175, -0.0208]], "positions": [[0.48, 0.21, 4.12], [3.76, 4.95, 1.06], [3.35, 2.77, 3.66], [0.77, 2.55, 1.6], [0.19, 3.88, 0.1], [4.01, 1.36, 5.08], [4.38, 1.19, 2.48], [-0.18, 3.94, 2.72], [-0.14, -1.22, 2.69], [2.14, 4.24, 4.35], [2.63, 3.31, 1.65], [1.67, 1.64, 3.23], [6.43, 0.21, -1.09], [9.71, 4.93, -4.17], [9.29, 2.81, -1.54], [6.83, 2.37, -3.68], [6.21, 3.82, -5.07], [9.92, 1.35, -0.13], [10.35, 1.25, -2.74], [5.77, 3.89, -2.46], [8.0, 0.86, -4.4], [8.13, 4.31, -0.82], [8.54, 3.44, -3.42], [7.57, 1.73, -1.78], [5.53, 0.16, 4.11], [8.87, 4.94, 1.08], [8.44, 2.81, 3.67], [5.98, 2.35, 1.53], [5.33, 3.8, 0.12], [9.06, 1.32, 5.07], [9.49, 1.26, 2.47], [4.86, 3.88, 2.7], [7.14, 0.84, 0.81], [7.25, 4.29, 4.37], [7.68, 3.43, 1.77], [6.68, 1.72, 3.41], [4.74, 0.23, 9.3], [8.05, 4.98, 6.25], [7.6, 2.83, 8.85], [5.16, 2.39, 6.7], [4.48, 3.84, 5.29], [8.59, 1.29, 10.39], [8.63, 1.23, 7.67], [4.07, 3.92, 7.88], [6.28, 0.83, 6.01], [6.38, 4.3, 9.55], [6.88, 3.44, 6.99], [5.92, 1.72, 8.6], [5.56, 5.38, 4.1], [8.91, 10.09, 1.08], [8.48, 7.95, 3.67], [6.0, 7.52, 1.52], [5.39, 9.0, 0.11], [9.01, 6.46, 5.06], [9.55, 6.47, 2.46], [4.91, 9.06, 2.69], [7.15, 6.01, 0.82], [7.29, 9.47, 4.34], [7.73, 8.6, 1.75], [6.73, 6.9, 3.4], [11.49, 0.25, -1.13], [14.83, 4.95, -4.15], [14.41, 2.81, -1.57], [11.94, 2.36, -3.72], [11.29, 3.83, -5.13], [15.03, 1.36, -0.15], [15.47, 1.27, -2.75], [10.85, 3.89, -2.55], [13.08, 0.84, -4.41], [13.18, 4.25, -0.83], [13.63, 3.46, -3.45], [12.68, 1.72, -1.84], [10.63, 0.23, 4.09], [13.88, 5.01, 1.07], [13.51, 2.82, 3.68], [11.05, 2.41, 1.51], [10.45, 3.86, 0.09], [14.15, 1.33, 5.08], [14.58, 1.26, 2.46], [9.98, 3.94, 2.69], [12.23, 0.92, 0.76], [12.33, 4.23, 4.49], [12.74, 3.5, 1.8], [11.81, 1.72, 3.39], [9.75, 0.09, 9.15], [13.06, 4.88, 6.35], [12.65, 2.74, 8.9], [10.2, 2.37, 6.7], [9.55, 3.79, 5.29], [13.27, 1.26, 10.31], [13.75, 1.23, 7.69], [9.17, 3.9, 7.9], [11.34, 0.83, 6.02], [11.53, 4.34, 9.5], [12.0, 3.25, 7.0], [10.93, 1.67, 8.71], [11.51, 5.37, -1.19], [14.8, 10.12, -4.13], [14.37, 7.93, -1.55], [11.94, 7.5, -3.77], [11.29, 8.98, -5.14], [15.05, 6.49, -0.15], [15.45, 6.44, -2.74], [10.85, 9.03, -2.58], [13.14, 6.06, -4.48], [13.16, 9.46, -0.66], [13.61, 8.66, -3.39], [12.71, 6.84, -1.96], [10.75, 5.47, 4.16], [14.14, 9.94, 1.17], [13.17, 7.79, 3.78], [11.1, 7.45, 1.41], [10.48, 8.98, 0.04], [14.11, 6.42, 5.1], [14.67, 6.41, 2.47], [11.4, 7.39, 4.7], [12.38, 6.23, 0.45], [12.46, 9.63, 4.34], [12.7, 8.69, 1.87], [12.12, 6.26, 2.8], [9.82, 5.44, 9.24], [13.14, 10.14, 6.25], [12.7, 7.98, 8.87], [10.35, 7.52, 6.58], [9.54, 9.05, 5.29], [13.31, 6.48, 10.28], [13.73, 6.41, 7.69], [9.16, 9.09, 7.88], [11.21, 5.67, 6.34], [11.55, 9.5, 9.56], [11.99, 8.65, 6.99], [10.95, 6.98, 8.63], [15.73, 0.25, 4.11], [19.07, 4.94, 1.04], [18.62, 2.79, 3.63], [16.14, 2.39, 1.48], [15.5, 3.87, 0.1], [19.24, 1.32, 5.03], [19.69, 1.23, 2.45], [15.07, 3.89, 2.71], [17.29, 0.82, 0.8], [17.43, 4.28, 4.34], [17.89, 3.42, 1.73], [16.9, 1.72, 3.37], [16.6, 5.37, -1.11], [19.91, 10.1, -4.17], [19.49, 7.96, -1.56], [17.02, 7.54, -3.7], [16.37, 9.01, -5.1], [20.16, 6.5, -0.16], [20.59, 6.44, -2.74], [15.93, 9.06, -2.49], [18.23, 6.09, -4.45], [18.33, 9.47, -0.85], [18.74, 8.62, -3.44], [17.77, 6.88, -1.82], [15.71, 5.38, 4.09], [19.06, 10.11, 1.04], [18.65, 7.95, 3.62], [16.2, 7.46, 1.52], [15.55, 8.95, 0.1], [19.27, 6.47, 5.02], [19.73, 6.41, 2.42], [15.18, 9.03, 2.67], [17.36, 5.99, 0.78], [17.46, 9.46, 4.33], [17.92, 8.58, 1.74], [16.96, 6.84, 3.39], [14.87, 5.36, 9.31], [18.17, 10.09, 6.2], [17.73, 7.93, 8.81], [15.28, 7.52, 6.68], [14.65, 8.97, 5.3], [18.4, 6.47, 10.22], [18.83, 6.41, 7.6], [14.29, 9.08, 7.9], [16.47, 6.03, 5.97], [16.67, 9.5, 9.53], [17.02, 8.57, 6.93], [16.03, 6.88, 8.59], [20.85, 5.36, 4.05], [24.1, 10.17, 1.0], [23.68, 7.96, 3.66], [21.28, 7.54, 1.45], [20.63, 9.01, 0.06], [24.37, 6.52, 5.04], [24.74, 6.45, 2.45], [20.22, 9.08, 2.65], [22.51, 6.06, 0.75], [22.53, 9.46, 4.36], [22.99, 8.64, 1.74], [21.99, 6.9, 3.35]]}}, "run_times": ["r²SCAN relaxation of the crystal's own cell in VASP (12 atoms): 1,256 s on 16 vCPUs (AMD EPYC).", "r²SCAN relaxation in VASP (192 atoms): 913 s on 32 vCPUs (AMD EPYC).", "a leg of a r²SCAN trajectory in VASP, 13 runs (192 atoms): 2,135 to 7,435 s each on 32 vCPUs (AMD EPYC, Intel Xeon).", "r²SCAN relaxation after a trajectory, in VASP (192 atoms): 775 s on 32 vCPUs (AMD EPYC).", "single points in VASP (r²SCAN, PBEsol, RPBE), 3 runs (192 atoms): 378 to 399 s each on 32 vCPUs (AMD EPYC, Intel Xeon).", "single point in VASP (r²SCAN), 7 runs (192 atoms): 379 to 1,366 s each on 32 vCPUs (AMD EPYC, Intel Xeon).", "single points in VASP (r²SCAN, HSE06), 3 runs (192 atoms): 2,518 to 3,362 s each on 32 vCPUs (AMD EPYC).", "r²SCAN single point in VASP, with Bader's charges by critic2 (192 atoms): 284 s on 32 vCPUs (AMD EPYC)."]}